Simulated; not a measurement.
{"formula": "TlGaPaCl6", "space_group": "P-31c", "property": "electric field gradients and quadrupole couplings", "method": {"name": "r²SCAN+rVV10", "program": "dft", "known_error": "In our tests on 74 crystals, none a known magnet or with a U, 83 quadrupole couplings lay typically 10% from the measured ones, but small ones can be far off, and in four salts with nearly degenerate d orbitals Fe's Mössbauer splittings were mostly 1.6 to 3 times too large."}, "notes": ["The gradients are for atoms at rest. Vzz is the tensor's principal value of largest size. A coupling is the size of eQVzz/h, for the isotope's tabulated quadrupole moment Q (Stone, IAEA, INDC(NDS)-0833, 2021).", "Spin–orbit coupling is left out, which can move the gradients at and beside Tl and Pa. In our tests it moved some heavy elements' by next to nothing, and Bi's in Bi₂Se₃ by over half.", "We haven't compared a gradient at Tl with measurement, so the known error doesn't cover it.", "The gradients are those of the magnetic state, whose order, uneven filling of the orbitals or slight distortion can give a site a gradient or an asymmetry that the structure's symmetry forbids. Where it makes a site's atoms differ, the largest is given. An NQR line leaves out the hyperfine field of that order, which would split it.", "The remaining notes are on the crystal's structure and ground state.", "Few compounds of Pa have been made, so a missing competing phase is likelier than usual.", "A partly filled 5f shell has several states in r²SCAN, and a calculation can end in one that is up to 0.1 eV per atom above the lowest, with another gap and another ranking of the magnetic orders.", "r²SCAN puts the filled 5f levels of protactinium too high and the empty ones too low, so the real gap may be much wider than r²SCAN's, as it was by 1.5 to 2 eV in our tests of three dioxides.", "With spin–orbit coupling a gap in r²SCAN+rVV10 is usually too narrow, so it needn't be nearer the real one than the gap without.", "r²SCAN+rVV10 can choose the wrong magnetic order, or give one to a crystal that really has none."], "caution": "The crystal's structure or ground state is in some doubt; see the notes after the results.", "structure": {"cell": {"a": 7.475, "c": 12.251}, "sites": [["Tl", "2b", 0, 0, 0], ["Ga", "2c", "1/3", "2/3", 0.25], ["Pa", "2d", "2/3", "1/3", 0.25], ["Cl", "12i", 0.0317, 0.3815, 0.6285]], "relaxed_in": "r²SCAN+rVV10", "starting_structure": "a calculated one from the Alexandria database"}, "values": {"sites": {"Tl": {"Vzz_1e21_V_per_m2": 3.91, "asymmetry": 0.0}, "Ga": {"Vzz_1e21_V_per_m2": 0.74, "asymmetry": 0.0, "isotope": "69Ga", "quadrupole_coupling_size_MHz": 3.06, "highest_NQR_line_MHz": 1.53}, "Pa": {"Vzz_1e21_V_per_m2": null}, "Cl": {"Vzz_1e21_V_per_m2": -3.46, "asymmetry": 0.44, "Vzz_axis": "at 82° to its shortest bond (to Pa)", "isotope": "35Cl", "quadrupole_coupling_size_MHz": 6.83, "highest_NQR_line_MHz": 3.52}}}, "ground_state": {"method": "r²SCAN+rVV10", "program": "dft", "energy_above_hull_meV_per_atom": 78, "magnetic_order": "ferromagnetic", "kind_of_order_is_decided_in_this_method": false}, "notes_on_the_results": {"notes": ["In 10²¹ V/m², Vzz comes out as +7.01 (asymmetry 0.00) at Pa. That isn't given as a value, since the f shell may be partly filled, and this calculation can't be relied on for which of its orbitals are filled.", "By Löwdin's projections, Cl's p orbital along the axis of Vzz holds 1.84 electrons, and the two across it 1.75 each on average. These counts move charge from anions to cations, so they compare only between sites with like neighbours, and to about 0.03 electron. In our tests an imbalance of under 0.2 electron followed the gradient poorly.", "The remaining notes are on the crystal's structure and ground state.", "The ground state's moments on protactinium are the spins alone, without the orbital moments that spin–orbit coupling brings. The real moments on protactinium, and their order, may be quite different, or they may vanish.", "The magnetic order is undecided, since the lowest states are too close to rank with confidence. The spins lie 7.5 Å or more apart and hardly couple, so they would be paramagnetic at all but the lowest temperatures."]}, "run_times": {"this_property": ["r²SCAN+rVV10 single point with electric field gradients (18 atoms, 75 k-points, spin-polarised): 57 s on 16 vCPUs (Intel Xeon).", "r²SCAN+rVV10 single point (18 atoms, 75 k-points, spin-polarised): 43 s on 16 vCPUs (Intel Xeon).", "Together these used 27 vCPU-minutes."]}}